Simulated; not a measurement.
{"formula": "CaCu3Ge4O12", "space_group": "Im-3", "property": "relaxed structure and formation energy", "method": {"name": "r²SCAN", "program": "dft", "known_error": "On oxides and halides in our tests, it missed measured formation enthalpies by 0.07 eV per atom and volumes by 1% on average. Its competing phases and elements may have used any of our builds. Put on one zero, their energies agreed within 0.13 meV per atom in nine of ten, but about one magnetic run in fifty ended in another state."}, "notes": ["A learned potential took the relaxation's first steps, and DFT finished it. No distortion of lower symmetry was looked for, except any that an order of spins or orbitals brings, so the crystal may be unstable against one.", "The hull is built from a list of measured and predicted phases of these elements, in the same method. Most of those were relaxed by a learned potential and then loosely by DFT, which in a few left the potential's cell as it was.", "In our tests the cohesive energies of 22 transition metals missed by 0.4 eV per atom on average, and a compound carries its elements' errors in proportion.", "The measured crystal that matches it was made under high pressure, and may be only metastable at normal pressure.", "The formation energy is relative to fcc Ca, fcc Cu, diamond Ge and O₂ molecules.", "Our list of phases has no other structure of this formula, so none was compared.", "r²SCAN can choose the wrong magnetic order, or give one to a crystal that really has none."], "caution": "Some of these results are doubtful; see the notes after them.", "structure": {"cell": {"a": 7.218}, "sites": [["Ca", "2a", 0, 0, 0], ["Cu", "6b", 0, 0.5, 0.5], ["Ge", "8c", 0.25, 0.25, 0.25], ["O", "24g", 0, 0.1844, 0.3007]], "relaxed_in": "r²SCAN", "before_relaxation": {"source": "a measured one from the Crystallography Open Database", "space_group": "Im-3", "cell": {"a": 7.202}, "sites": [["Ca", "2a", 0, 0, 0], ["Cu", "6b", 0, 0.5, 0.5], ["Ge", "8c", 0.25, 0.25, 0.25], ["O", "24g", 0, 0.1859, 0.3012]]}}, "values": {"formation_energy_eV_per_atom": -1.646, "energy_above_hull_meV_per_atom": 45, "cohesive_energy_eV_per_atom": 4.81, "band_gap_eV": 1.88, "gap_is_direct": false, "least_direct_gap_eV": 2.1, "density_g_per_cm3": 6.3, "volume_Å3_per_atom": 9.4, "magnetic_order": "ferromagnetic", "kind_of_order_is_decided_in_this_method": true, "net_moment_μB_per_formula_unit": 3.0, "dimensions_of_bonding": 3, "is_polar": false, "nearest_neighbours_Å": {"Ge–O": 1.9, "Cu–O": 1.96, "Ca–O": 2.55}, "neighbours": {"Ca": "12 O at 2.55 Å [CaO₁₂ icosahedron]", "Cu": "8 O (4 at 1.96 and 4 at 2.69 Å) [CuO₄ square, angles 86 to 94°; 4 more O at 3.15 Å]", "Ge": "6 O at 1.90 Å [GeO₆ octahedron]", "O": "2 Ge at 1.90 Å, 2 Cu at 1.96 and 2.69 Å and 1 Ca at 2.55 Å"}, "shortest_distances_of_other_pairs_Å": {"Ca–Ge": 3.13, "Cu–Ge": 3.13, "Ca–Cu": 3.61, "Cu–Cu": 3.61, "Ge–Ge": 3.61}, "lowest_mixture_of_other_formulas": [{"formula": "CaGe2O5", "space_group": "Pbam", "share_of_atoms": 0.4, "formation_energy_eV_per_atom": -2.285, "structure_is_from": "the Materials Project"}, {"formula": "CuO", "space_group": "C2/c", "share_of_atoms": 0.3, "formation_energy_eV_per_atom": -0.771, "structure_is_from": "the Materials Project"}, {"formula": "GeO2", "space_group": "P4_2/mnm", "share_of_atoms": 0.3, "formation_energy_eV_per_atom": -1.818, "structure_is_from": "the Materials Project"}], "energy_above_that_mixture_meV_per_atom": 45}, "measured": ["Measured at an unlisted temperature: a = 7.202 Å (Ozaki et al., Acta Crystallographica B 33, 3615, 1977; COD 2106411). That crystal was made under high pressure. The relaxed volume is 0.7% larger. In the measured cell, the relaxed fractional coordinates put every atom within 0.02 Å of its measured place.", "The measured magnetic order is ferromagnetic, at 5 K, by magnetisation measurements, on a polycrystal (Cheng et al., Physical Review B, 2011).", "The measured Curie temperature is 11.9 ± 0.6 K, by Kouvel–Fisher analysis of magnetisation, on a polycrystal (Cheng et al., Physical Review B, 2011).", "The measured Weiss temperature is 14.2 K, by a Curie–Weiss fit, on a polycrystal (Cheng et al., Physical Review B, 2011).", "A real order can be non-collinear, or repeat over a longer distance than any of the few arrangements that are calculated."], "notes_on_the_results": {"notes": ["Through its 12 O, Ca shares faces with 8 Ge, edges with 6 Cu, and corners with 12 Cu. Through its 8 O, Cu shares edges with 2 Ca, 4 Cu and 8 Ge, and corners with 4 Ca. Through its 6 O, Ge shares faces with 2 Ca, edges with 6 Cu, and corners with 6 Ge (Ge–O–Ge 143°).", "The CaGe₂O₅ in the mixture lies 2 meV per atom below a measured form, which is in space group P-1 (COD 8103645).", "The relaxed crystal is itself among the listed phases, one from the Materials Project, and the Materials Project or the COD lists a sample in its space group.", "The band gap runs from the top of the valence bands at a point near k = (0.67, 0, 0.25) in the majority spin to the bottom of the conduction bands at N in the other. At their nearest, the two edges' k-points lie 0.26 Å⁻¹ apart. The least direct gap within one spin lies at a point near k = (0.32, 0, 0.2). Here k is in the reciprocal axes of the conventional cell.", "Without a U, the gap in r²SCAN of a compound with moments on an open d shell can be several times too narrow."]}, "run_times": {"relaxation_and_ground_state": ["The learned potential PET-MAD, first guess at the structure, which DFT may not use (20 atoms): 15 s on 4 vCPUs (Intel Xeon).", "r²SCAN single point, 7 runs: from 5 s (20 atoms, 4×4×4 k-mesh, light settings) to 20 s (20 atoms, 256 k-points, spin-polarised) on 4 vCPUs (AMD EPYC), summing to 82 s.", "r²SCAN single point, 6 runs (spin-polarised): from 11 s (40 atoms, 32 k-points, light settings) to 64 s (80 atoms, 64 k-points) on 16 vCPUs (AMD EPYC), summing to 2.3 min.", "r²SCAN relaxation (20 atoms, 4×4×4 k-mesh, spin-polarised, 5 steps): 8 s on 16 vCPUs (AMD EPYC).", "r²SCAN single point with band energies, 3 runs (20 atoms, 256 k-points, spin-polarised): from 10 s (bands at 23 k-points) to 11 s (bands at 15 k-points) on 16 vCPUs (AMD EPYC), summing to 32 s.", "Together these used 53 vCPU-minutes."]}}